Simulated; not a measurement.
{"formula": "YbAu2In", "space_group": "Fm-3m", "property": "relaxed structure and formation energy", "method": {"name": "r²SCAN", "program": "our DFT code", "known_error": "On alloys and other crystals with few anions or none in our tests, it missed measured formation enthalpies by 0.05 eV per atom and volumes by 1.5% on average."}, "notes": ["A learned potential took the relaxation's first steps, and DFT finished it. No distortion of lower symmetry was looked for, except any that an order of spins or orbitals brings, so the crystal may be unstable against one.", "The hull is built from a list of measured and predicted phases of these elements, in the same method. Most of those were relaxed by a learned potential and then loosely by DFT, which in a few left the potential's cell as it was.", "In our tests the cohesive energies of 22 transition metals missed by 0.4 eV per atom on average, and a compound carries its elements' errors in proportion.", "The states at the Fermi level are averaged over about 0.1 eV.", "The formation energy is relative to fcc Yb, fcc Au and tetragonal In.", "A real form can lie above another if it is made at high pressure or temperature. DFT can also misrank two forms, as r²SCAN puts rutile above anatase, and hcp Co above bcc.", "r²SCAN binds trivalent Yb too weakly, by about 0.6 eV for each Yb atom beyond its usual error, and divalent YbCl₂ by 0.4, in our tests against measurement. It also puts Yb's filled 4f levels too high, which narrows the gap of a compound of divalent Yb or closes it."], "caution": "Some of these results are doubtful; see the notes after them.", "values": {"formation_energy_eV_per_atom": -0.711, "energy_above_hull_meV_per_atom": 8, "cohesive_energy_eV_per_atom": 3.53, "band_gap_eV": 0.0, "states_at_fermi_level_per_eV_per_atom": 0.69, "unenhanced_sommerfeld_coefficient_mJ_per_K2_per_mol_of_atoms": 1.62, "density_g_per_cm3": 13.52, "volume_Å3_per_atom": 20.93, "magnetic_order": "none", "list_of_orders": [{"order": "no moments", "energy_meV_per_magnetic_atom": 0}, {"order": "parallel spins (0.2 μB on Yb)", "energy_meV_per_magnetic_atom": 5.9}], "formation_energy_with_spin_orbit_eV_per_atom": -0.727, "band_gap_with_spin_orbit_eV": 0.0, "states_at_fermi_level_with_spin_orbit_per_eV_per_atom": 1.22, "dimensions_of_bonding": 3, "is_polar": false, "nearest_neighbours_Å": {"Au–In": 3.01, "Yb–Au": 3.01}, "neighbours": {"Yb": "8 Au at 3.01 Å and 6 In at 3.47 Å", "Au": "4 Yb at 3.01 Å, 4 In at 3.01 Å and 6 Au at 3.47 Å", "In": "8 Au at 3.01 Å and 6 Yb at 3.47 Å"}, "lowest_mixture_of_other_formulas": [{"formula": "Yb4Au10In3", "space_group": "Cmce", "share_of_atoms": 0.654, "formation_energy_eV_per_atom": -0.719, "structure_is_by_analogy": true}, {"formula": "YbAuIn", "space_group": "P-62m", "share_of_atoms": 0.288, "formation_energy_eV_per_atom": -0.799, "structure_is_from": "the Materials Project"}, {"formula": "AuIn2", "space_group": "Fm-3m", "share_of_atoms": 0.058, "formation_energy_eV_per_atom": -0.312, "structure_is_from": "the Materials Project"}], "energy_above_that_mixture_meV_per_atom": 8}, "measured": ["Measured at an unlisted temperature: a = 6.860 Å (Besnus et al., Journal of the Less Common Metals, 1986; COD 1510437). The relaxed volume is 3.7% larger.", "Measured: volume 20.18 Å³/atom (diffraction)."], "structure": {"cell": {"a": 6.944}, "sites": [["Yb", "4a", 0, 0, 0], ["Au", "8c", 0.25, 0.25, 0.25], ["In", "4b", 0.5, 0.5, 0.5]], "relaxed_in": "r²SCAN", "before_relaxation": {"source": "a measured one from the Crystallography Open Database", "space_group": "Fm-3m", "cell": {"a": 6.86}, "sites": [["Yb", "4a", 0, 0, 0], ["Au", "8c", 0.25, 0.25, 0.25], ["In", "4b", 0.5, 0.5, 0.5]]}}, "notes_on_the_results": {"notes": ["The values with spin–orbit coupling rest on a further run, with no atom moved. All the others leave it out. In our tests on six compounds, our DFT code and VASP differed by 0.01 eV per atom on average in the coupling's effect on the formation energy. The coupling's change in the states at the Fermi level is so large that it may come from a sharp peak in the density of states, and is then unreliable.", "Another structure of this formula, one from Alexandria in space group P6_3/mmc, lies 7 meV per atom below the crystal. That structure has a formation energy of −0.718 eV per atom and 21.9 Å³ per atom, and is listed with 8 atoms in its primitive cell. On its own mesh of k-points, that structure's gap is zero in r²SCAN.", "The relaxed crystal is itself among the listed phases, one from the Materials Project, and the Materials Project or the COD lists a sample in its space group.", "This is the lowest state found from five collinear starts. The list's distances and energies, per Yb, are from rougher runs with fewer k-points, on the structure relaxed from parallel spins."]}, "run_times": {"relaxation_and_ground_state": ["Our DFT code, r²SCAN single point, 9 runs: from 3 s (4 atoms, 7×7×7 k-mesh, light settings) to 2.9 min (8 atoms, 216 k-points, spin-polarised, light settings) on 4 vCPUs (AMD EPYC), summing to 5.0 min.", "Our DFT code, r²SCAN relaxation, 2 runs (4 atoms): 22 s (432 k-points, 5 steps) and 30 s (14×14×14 k-mesh, 4 steps) on 4 vCPUs (AMD EPYC).", "Our DFT code, r²SCAN single point with band energies (4 atoms, 8×8×8 k-mesh, bands at 108 k-points): 12 s on 4 vCPUs (AMD EPYC).", "Our DFT code, r²SCAN single point with density of states (4 atoms, 12×12×12 k-mesh): 15 s on 4 vCPUs (AMD EPYC).", "Our DFT code, r²SCAN+SOC single point with density of states (4 atoms, 12×12×12 k-mesh): 28 s on 16 vCPUs (AMD EPYC).", "Together these used 33 vCPU-minutes."]}}